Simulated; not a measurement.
{"subject": "Diffusion of In along the Σ7 (321)[-111] symmetric tilt boundary of Cu (fcc)", "series": ["Solutes and the host's own atoms diffusing along the Σ7 (321)[-111] symmetric tilt boundary of Cu (fcc), in which the moving element changes", "Diffusion of In along grain boundaries of Cu (fcc), in which the boundary changes", "Diffusion of In along the Σ7 (321)[-111] symmetric tilt boundary of metals, in which the host changes"], "method": "Plane-wave PAW r²SCAN, at a cutoff of 450 eV, with no spin–orbit coupling, zero-point energy, tunnelling or entropy. The periodic cell has 200 sites and one defect, 9.1 Å from its images. Its size is fixed, as are the atoms at its second boundary, 12.2 Å away. The perfect crystal's cell has 108 sites, and meshes that are about as dense. A learned potential proposed the defect's forms and the hops between them, some of several atoms at once, within about 4.5 Å of the boundary. An optimiser of ours then relaxed on r²SCAN's forces the forms that might be lowest, and the forms and saddles of the lowest routes, aiming at 0.03 eV/Å, on 4 k-points and with a Gaussian smearing of 0.25 eV. Those runs had no spin. Hops in which atoms pass from site to site in a ring round the cell were left out. Each relaxed hop was traced from end to end, in steps that move no atom by more than about 1 Å, so a short one may have no points but its ends and its top. No frequencies were calculated. Each energy is a single point on 26 k-points, with a search for lower electronic states, extrapolated from a smearing of 0.15 eV. There the program solves a few k-points and interpolates to the rest, and the search's trials take a coarser mesh. The other methods are such single points on r²SCAN's deciding structures, on 26 k-points, scaled to their own volume of Cu: PBEsol (360 eV, lengths × 0.9964) and RPBE (360 eV, lengths × 1.0269). Lengths, charges and moments are r²SCAN's. A route is a chain of hops that carries In on without end, at least partly along the named direction, and its migration barrier is its highest point over that defect's lowest form. A guest and its vacancy or extra atom travel together, within about half the cell's width, so routes on which they part are left out. Each activation energy counts from the lowest state in its own cell, so where the boundary binds the mover it can have a higher one than the crystal and still carry more. An activation energy adds the cost of forming that defect from the lowest state of In in the same cell, with the host's atoms taken from or given to the perfect crystal.", "known_errors": "In random cases without a gap, a second search, twice as hard and on another potential, changed the easiest direction's value by 0.03 eV on average (2% of the mean value), and by over 0.1 eV in 4 of 32, and the other direction's by 0.02 eV on average (1% of the mean value), and by over 0.1 eV in 3 of 32. In tests, mostly of metals' grain boundaries, a new search in a cell of about twice the area changed the easiest direction's value by 0.15 eV on average (8% of the mean value), and by over 0.1 eV in 7 of 12, and the other direction's by 0.13 eV on average (6% of the mean value), and by over 0.1 eV in 3 of 11. One ordered boundary or interface at 0 K isn't a real one, which is more disordered and has many routes.", "lab_check": "This sort missed its lab check, of activation energies in metals. Differences between guests in one metal were off by 0.41 eV, or 148% of their measured size. Differences between metals' self-diffusion were off by 0.50 eV, or 54% of their measured size. Most guests' measurements are of the triple product, which includes segregation, and were compared with the route's top over the guest in the perfect crystal. The median of three of our higher-energy boundaries stood for a polycrystal. Each was taken in its easiest direction, though a real polycrystal needs the harder ones too.", "clean_boundary": {"method": "r²SCAN", "crystal": "fcc", "sigma": 7, "disorientation_deg": 38.21, "energy_J_m2": 0.951, "excess_volume_A": 0.25, "work_of_separation_J_m2": 2.79, "roomiest_hole_radius_A": 1.97, "roomiest_hole_radius_in_the_bulk_A": 1.79, "repeat_in_coincidence_cells": 1, "found_by": "A search of 1,609 trials on interatomic potentials, ranked by the learned PET-MAD, varied the grains' slide, the boundary's number of atoms and its repeat, at the crystal's composition. r²SCAN relaxed the lowest candidates, and this is the lowest of those that ended soundly, or the simplest that ties with it."}, "doubts": ["Some of these results are doubtful; see the notes after them."], "in_the_perfect_crystal": [{"defect": "In on a site", "searched": {"PET-MAD": {"starts": 5, "forms": 1}, "r²SCAN": {"forms": 1}}, "forms": [{"form": "A", "In": {"neighbours_A": {"Cu": [2.61, 2.61, 2.61, 2.61, 2.61, 2.62, 2.62, 2.62, 2.62, 2.62, 2.62, 2.62]}, "next_atom_beyond_those_A": 3.58, "Voronoi_volume_A3": 12.6, "from_the_nearest_Cu_site_A": 0.0, "Bader_charge_e": 0.42}, "over_the_lowest_form_eV": {"r²SCAN": 0.0}}], "lowest_form_over_the_lowest_state_of_In_here_eV": {"r²SCAN": 0.0, "PBEsol": 0.0, "RPBE": 0.0}}, {"defect": "In in place of Cu, with one Cu vacancy", "searched": {"PET-MAD": {"starts": 20, "forms": 5, "paths": 9}, "r²SCAN": {"forms": 2, "paths": 2, "further_tops_looked_at": 1}}, "forms": [{"form": "A", "In": {"neighbours_A": {"Cu": [2.56, 2.56, 2.56, 2.56, 2.61, 2.61, 2.69, 2.69, 2.69, 2.69, 2.76]}, "next_atom_beyond_those_A": 3.38, "Voronoi_volume_A3": 14.1, "from_the_nearest_Cu_site_A": 0.22, "Bader_charge_e": 0.43}, "emptiest_Cu_site_before_it_was_emptied": {"neighbours_A": {"Cu": [2.53, 2.53, 2.53, 2.53, 2.53, 2.53, 2.53, 2.53, 2.53, 2.53, 2.53, 2.53]}, "next_atom_beyond_those_A": 3.58, "Voronoi_volume_A3": 11.4}, "nearest_atom_to_that_site_now_A": 2.31, "In_to_that_A": 2.31, "over_the_lowest_form_eV": {"r²SCAN": 0.0}}, {"form": "B", "In": {"neighbours_A": {"Cu": [2.61, 2.61, 2.61, 2.61, 2.61, 2.62, 2.62, 2.62, 2.62, 2.62, 2.62, 2.62]}, "next_atom_beyond_those_A": 3.56, "Voronoi_volume_A3": 12.7, "from_the_nearest_Cu_site_A": 0.02, "Bader_charge_e": 0.42}, "emptiest_Cu_site_before_it_was_emptied": {"neighbours_A": {"Cu": [2.53, 2.53, 2.53, 2.53, 2.53, 2.53, 2.53, 2.53, 2.53, 2.53, 2.53, 2.53]}, "next_atom_beyond_those_A": 3.58, "Voronoi_volume_A3": 11.4}, "nearest_atom_to_that_site_now_A": 2.43, "In_to_that_A": 4.36, "over_the_lowest_form_eV": {"r²SCAN": 0.29}}], "lowest_form_over_the_lowest_state_of_In_here_eV": {"r²SCAN": 0.86, "PBEsol": 0.96, "RPBE": 0.75}, "main_hops": [{"hop": 1, "between_forms": ["A", "A"], "atoms_that_move_A": [["In", 2.09]], "In_at_the_top": {"neighbours_A": {"Cu": [2.46, 2.46, 2.46, 2.46, 2.78, 2.79, 2.79, 2.79]}, "next_atom_beyond_those_A": 3.32, "Voronoi_volume_A3": 15.6, "Bader_charge_e": 0.5}, "top_over_its_two_ends_eV": {"r²SCAN": [0.43, 0.43]}, "top_over_the_lowest_form_eV": {"r²SCAN": 0.43}}, {"hop": 2, "between_forms": ["A", "B"], "atoms_that_move_A": [["Cu", 2.42]], "Cu_at_the_top": {"neighbours_A": {"Cu": [2.34, 2.34, 2.34, 2.35]}, "next_atom_beyond_those_A": 2.74, "Voronoi_volume_A3": 14.5, "Bader_charge_e": 0.07}, "top_over_its_two_ends_eV": {"r²SCAN": [0.83, 0.54]}, "top_over_the_lowest_form_eV": {"r²SCAN": 0.83}}], "lowest_route_in_any_direction": {"hops_in_a_repeat": 7, "repeat_A": 2.53, "highest_hop": 2, "migration_barrier_eV": {"r²SCAN": 0.83, "PBEsol": 0.84, "RPBE": 0.71}}}, {"defect": "In as an interstitial, or on a site beside an interstitial Cu atom", "not_calculated": "The learned potential put this defect's forms, and any routes that it found, over 1 eV above another's."}], "at_the_boundary": [{"defect": "In on a site", "searched": {"PET-MAD": {"starts": 35, "forms": 19}, "r²SCAN": {"forms": 1}}, "forms": [{"form": "A", "In": {"height_A": 0.63, "neighbours_A": {"Cu": [2.59, 2.64, 2.66, 2.67, 2.68, 2.69, 2.71, 2.71, 2.75, 2.91, 2.97, 2.98, 3.09]}, "next_atom_beyond_those_A": 3.28, "Voronoi_volume_A3": 14.6, "from_the_nearest_Cu_site_A": 0.18, "Bader_charge_e": 0.49}, "over_the_lowest_form_eV": {"r²SCAN": 0.0}}], "lowest_form_over_the_lowest_state_of_In_here_eV": {"r²SCAN": 0.0, "PBEsol": 0.0, "RPBE": 0.0}}, {"defect": "In in place of Cu, with one Cu vacancy", "searched": {"PET-MAD": {"starts": 292, "forms": 217, "paths": 145}, "r²SCAN": {"forms": 7, "paths": 6}}, "forms": [{"form": "A", "In": {"height_A": 0.54, "neighbours_A": {"Cu": [2.59, 2.59, 2.73, 2.76, 2.76, 2.77, 2.77, 2.8, 2.85, 2.91, 2.94, 2.95, 3.05, 3.15]}, "next_atom_beyond_those_A": 3.55, "Voronoi_volume_A3": 15.3, "from_the_nearest_Cu_site_A": 0.38, "Bader_charge_e": 0.47}, "emptiest_Cu_site_before_it_was_emptied": {"height_A": 0.41, "neighbours_A": {"Cu": [2.31, 2.35, 2.36, 2.4, 2.44, 2.45, 2.46, 2.48, 2.61, 2.81]}, "next_atom_beyond_those_A": 3.28, "Voronoi_volume_A3": 11.3}, "nearest_atom_to_that_site_now_A": 2.02, "In_to_that_A": 2.16, "over_the_lowest_form_eV": {"r²SCAN": 0.0}}, {"form": "B", "In": {"height_A": 0.62, "neighbours_A": {"Cu": [2.51, 2.54, 2.57, 2.7, 2.75, 2.84, 2.84, 2.87, 2.9, 3.05, 3.06]}, "next_atom_beyond_those_A": 3.26, "Voronoi_volume_A3": 15.9, "from_the_nearest_Cu_site_A": 0.91, "Bader_charge_e": 0.49}, "emptiest_Cu_site_before_it_was_emptied": {"height_A": 0.66, "neighbours_A": {"Cu": [2.36, 2.43, 2.44, 2.45, 2.45, 2.5, 2.51, 2.51, 2.61, 2.69, 2.82]}, "next_atom_beyond_those_A": 3.4, "Voronoi_volume_A3": 11.8}, "nearest_atom_to_that_site_now_A": 1.62, "In_to_that_A": 1.62, "over_the_lowest_form_eV": {"r²SCAN": 0.46}}, {"form": "C", "In": {"height_A": 0.61, "neighbours_A": {"Cu": [2.44, 2.56, 2.57, 2.58, 2.6, 2.61, 2.62, 2.63, 2.81, 2.83]}, "next_atom_beyond_those_A": 3.39, "Voronoi_volume_A3": 14.0, "from_the_nearest_Cu_site_A": 0.07, "Bader_charge_e": 0.35}, "emptiest_Cu_site_before_it_was_emptied": {"height_A": 0.41, "neighbours_A": {"Cu": [2.31, 2.35, 2.36, 2.4, 2.44, 2.45, 2.46, 2.48, 2.61, 2.81]}, "next_atom_beyond_those_A": 3.28, "Voronoi_volume_A3": 11.3}, "nearest_atom_to_that_site_now_A": 1.98, "In_to_that_A": 2.56, "over_the_lowest_form_eV": {"r²SCAN": 0.73}}], "lowest_form_over_the_lowest_state_of_In_here_eV": {"r²SCAN": 0.11, "PBEsol": 0.13, "RPBE": 0.09}, "main_hops": [{"hop": 1, "between_forms": ["one that isn't listed", "one that isn't listed"], "atoms_that_move_A": [["Cu", 2.37], ["Cu", 2.24]], "Cu_at_the_top": {"height_A": 0.48, "neighbours_A": {"Cu": [2.36, 2.38, 2.54, 2.55, 2.56, 2.59, 2.73, 2.89], "In": [2.68]}, "next_atom_beyond_those_A": 3.07, "Voronoi_volume_A3": 14.1, "Bader_charge_e": -0.01}, "top_over_the_lowest_form_eV": {"r²SCAN": 1.12}}, {"hop": 2, "between_forms": ["one that isn't listed", "one that isn't listed"], "atoms_that_move_A": [["Cu", 2.42], ["Cu", 2.39]], "Cu_at_the_top": {"height_A": 0.35, "neighbours_A": {"Cu": [2.32, 2.4, 2.43, 2.5, 2.52, 2.53, 2.59, 2.63, 2.69, 2.91]}, "next_atom_beyond_those_A": 3.4, "Voronoi_volume_A3": 12.8, "Bader_charge_e": -0.0}, "top_over_the_lowest_form_eV": {"r²SCAN": 1.12}}, {"hop": 3, "between_forms": ["B", "C"], "atoms_that_move_A": [["Cu", 2.43], ["Cu", 1.95], ["In", 1.65]], "In_at_the_top": {"height_A": 0.69, "neighbours_A": {"Cu": [2.47, 2.55, 2.55, 2.58, 2.61, 2.62, 2.64, 2.69, 2.76]}, "next_atom_beyond_those_A": 3.09, "Voronoi_volume_A3": 14.4, "Bader_charge_e": 0.37}, "top_over_its_two_ends_eV": {"r²SCAN": [0.72, 0.44]}, "top_over_the_lowest_form_eV": {"r²SCAN": 1.18}}], "lowest_route_along_[-111]": {"hops_in_a_repeat": 6, "repeat_A": {"[-111]": 2.06, "[1-45]": 3.86}, "highest_hop": 3, "migration_barrier_eV": {"r²SCAN": 1.18, "PBEsol": 1.21, "RPBE": 1.0}}, "lowest_route_along_[1-45]": {"hops_in_a_repeat": 6, "repeat_A": {"[-111]": 2.06, "[1-45]": 3.86}, "highest_hop": 3, "migration_barrier_eV": {"r²SCAN": 1.18, "PBEsol": 1.21, "RPBE": 1.0}}}, {"defect": "In as an interstitial, or on a site beside an interstitial Cu atom", "searched": {"PET-MAD": {"starts": 248, "forms": 74, "paths": 461}, "r²SCAN": {"forms": 4, "paths": 3, "further_tops_looked_at": 2}}, "forms": [{"form": "A", "In": {"height_A": 0.59, "neighbours_A": {"Cu": [2.61, 2.64, 2.64, 2.68, 2.69, 2.7, 2.72, 2.73, 2.75, 2.97, 3.01, 3.01, 3.09, 3.22, 3.32, 3.37]}, "next_atom_beyond_those_A": 3.88, "Voronoi_volume_A3": 14.7, "from_the_nearest_Cu_site_A": 0.22, "Bader_charge_e": 0.48}, "Cu_atom_farthest_off_a_site": {"height_A": 0.65, "neighbours_A": {"Cu": [2.2, 2.3, 2.31, 2.41, 2.43, 2.46, 2.48, 2.5, 2.61, 2.67]}, "next_atom_beyond_those_A": 3.14, "Voronoi_volume_A3": 10.9, "from_the_nearest_Cu_site_A": 1.5}, "In_to_that_A": 4.52, "host_atoms_well_off_their_sites": 2, "over_the_lowest_form_eV": {"r²SCAN": 0.0}}, {"form": "B", "In": {"height_A": 1.57, "neighbours_A": {"Cu": [2.5, 2.59, 2.6, 2.62, 2.65, 2.65, 2.66, 2.67, 2.68, 2.7, 2.71]}, "next_atom_beyond_those_A": 3.22, "Voronoi_volume_A3": 13.6, "from_the_nearest_Cu_site_A": 0.11, "Bader_charge_e": 0.43}, "Cu_atom_farthest_off_a_site": {"height_A": 0.63, "neighbours_A": {"Cu": [2.22, 2.31, 2.33, 2.39, 2.44, 2.44, 2.44, 2.53, 2.54, 2.81]}, "next_atom_beyond_those_A": 3.17, "Voronoi_volume_A3": 10.9, "from_the_nearest_Cu_site_A": 1.5}, "In_to_that_A": 3.22, "host_atoms_well_off_their_sites": 2, "over_the_lowest_form_eV": {"r²SCAN": 0.62}}, {"form": "C", "In": {"height_A": 1.4, "neighbours_A": {"Cu": [2.33, 2.49, 2.5, 2.53, 2.56, 2.6, 2.65, 2.77, 2.78, 2.82, 3.0]}, "next_atom_beyond_those_A": 3.18, "Voronoi_volume_A3": 13.2, "from_the_nearest_Cu_site_A": 0.6, "Bader_charge_e": 0.44}, "Cu_atom_farthest_off_a_site": {"height_A": 0.85, "neighbours_A": {"Cu": [2.23, 2.25, 2.35, 2.43, 2.46, 2.5, 2.59, 2.61, 2.78], "In": [2.33]}, "next_atom_beyond_those_A": 3.01, "Voronoi_volume_A3": 10.8, "from_the_nearest_Cu_site_A": 1.73}, "In_to_that_A": 2.33, "host_atoms_well_off_their_sites": 1, "over_the_lowest_form_eV": {"r²SCAN": 1.1}}], "lowest_form_over_the_lowest_state_of_In_here_eV": {"r²SCAN": 0.41, "PBEsol": 0.45, "RPBE": 0.38}, "main_hops": [{"hop": 1, "between_forms": ["one that isn't listed", "B"], "atoms_that_move_A": [["Cu", 2.31], ["Cu", 2.26], ["Cu", 1.08], ["Cu", 1.05]], "Cu_at_the_top": {"height_A": 0.69, "neighbours_A": {"Cu": [2.25, 2.29, 2.3, 2.51, 2.52, 2.58, 2.59], "In": [2.63]}, "next_atom_beyond_those_A": 3.1, "Voronoi_volume_A3": 12.8, "Bader_charge_e": -0.05}, "top_over_the_lowest_form_eV": {"r²SCAN": 1.3}}, {"hop": 2, "between_forms": ["one that isn't listed", "C"], "atoms_that_move_A": [["Cu", 2.68], ["In", 2.45], ["Cu", 1.5], ["Cu", 1.41]], "In_at_the_top": {"height_A": 1.43, "neighbours_A": {"Cu": [2.37, 2.42, 2.51, 2.63, 2.65, 2.68, 2.76, 2.82, 2.86, 2.88, 2.92, 2.92]}, "next_atom_beyond_those_A": 3.17, "Voronoi_volume_A3": 13.8, "Bader_charge_e": 0.47}, "top_over_the_lowest_form_eV": {"r²SCAN": 1.32}}, {"hop": 3, "between_forms": ["B", "C"], "atoms_that_move_A": [["Cu", 2.59], ["In", 2.39], ["Cu", 1.5], ["Cu", 1.5]], "In_at_the_top": {"height_A": 1.37, "neighbours_A": {"Cu": [2.36, 2.43, 2.52, 2.58, 2.58, 2.73, 2.73, 2.73, 2.92]}, "next_atom_beyond_those_A": 3.02, "Voronoi_volume_A3": 14.1, "Bader_charge_e": 0.47}, "top_over_its_two_ends_eV": {"r²SCAN": [0.73, 0.25]}, "top_over_the_lowest_form_eV": {"r²SCAN": 1.35}}], "lowest_route_along_[-111]": {"hops_in_a_repeat": 3, "repeat_A": {"[-111]": 2.06, "[1-45]": 3.86}, "highest_hop": 3, "migration_barrier_eV": {"r²SCAN": 1.35, "PBEsol": 1.38, "RPBE": 1.15}}, "lowest_route_along_[1-45]": {"hops_in_a_repeat": 3, "repeat_A": {"[-111]": 2.06, "[1-45]": 3.86}, "highest_hop": 3, "migration_barrier_eV": {"r²SCAN": 1.35, "PBEsol": 1.38, "RPBE": 1.15}}}], "result": {"in the perfect crystal": {"carried_in_r²SCAN_by": "In in place of Cu, with one Cu vacancy", "activation_energy_eV": {"r²SCAN": 1.69, "PBEsol": 1.79, "RPBE": 1.46}}, "along [-111]": {"carried_in_r²SCAN_by": "In in place of Cu, with one Cu vacancy", "activation_energy_eV": {"r²SCAN": 1.29, "PBEsol": 1.35, "RPBE": 1.09}}, "along [1-45]": {"carried_in_r²SCAN_by": "In in place of Cu, with one Cu vacancy", "activation_energy_eV": {"r²SCAN": 1.29, "PBEsol": 1.35, "RPBE": 1.09}}, "segregation_energy_eV_negative_if_bound": {"r²SCAN": -0.77, "PBEsol": -0.79, "RPBE": -0.66}, "easiest_top_over_the_lowest_state_in_the_perfect_crystal_eV": {"r²SCAN": 0.51, "PBEsol": 0.55, "RPBE": 0.43}, "easiest_direction_less_the_perfect_crystal_eV": {"r²SCAN": -0.41, "PBEsol": -0.45, "RPBE": -0.38}, "agreement": "The methods agree on the sign. In r²SCAN, PBEsol and RPBE the activation energy is lower along the boundary. They span 0.07 eV, or 16% of the largest.", "with_the_segregation_energy_counted": {"about": "That difference plus the segregation energy is the change in the activation energy of the flux of In, while it's dilute and in equilibrium with the perfect crystal. A strongly bound one soon fills its sites, and then gains less.", "easiest_direction_less_the_perfect_crystal_eV": {"r²SCAN": -1.18, "PBEsol": -1.24, "RPBE": -1.04}, "agreement": "The methods agree on the sign. In r²SCAN, PBEsol and RPBE that flux has a lower activation energy along the boundary. They span 0.20 eV, or 16% of the largest."}, "log10_rates": {"about": "The common logarithm of (kT/h) exp(−E/kT), per second, with that activation energy as E. The prefactor is assumed, and entropies and correlation are left out, so it may be off by a few powers of ten.", "at_100_C": {"easiest direction": {"r²SCAN": -4.5, "PBEsol": -5.3, "RPBE": -1.8, "spread": 3.5}, "perfect crystal": {"r²SCAN": -9.9, "PBEsol": -11.3, "RPBE": -6.8, "spread": 4.5}}, "at_400_C": {"easiest direction": {"r²SCAN": 3.5, "PBEsol": 3.0, "RPBE": 5.0, "spread": 2.0}, "perfect crystal": {"r²SCAN": 0.5, "PBEsol": -0.3, "RPBE": 2.2, "spread": 2.5}}}}, "structures": {"of": "In in place of Cu, with one Cu vacancy, at the boundary, relaxed in r²SCAN", "cell_A": [[8.2576, -3.8621, 0.0], [8.2576, 7.7243, 0.0], [0.0, 0.0, 24.3917]], "boundary_at_z_A": 12.2, "symbols": "Cu Cu Cu Cu Cu Cu Cu Cu Cu Cu Cu Cu Cu Cu Cu Cu Cu Cu Cu Cu Cu Cu Cu Cu Cu Cu Cu Cu Cu Cu Cu Cu Cu Cu Cu Cu Cu Cu Cu Cu Cu Cu Cu Cu Cu Cu Cu Cu Cu Cu Cu Cu Cu Cu Cu Cu Cu Cu Cu Cu Cu Cu Cu Cu Cu Cu Cu Cu Cu Cu Cu Cu Cu Cu Cu Cu Cu Cu Cu Cu Cu Cu Cu Cu Cu Cu Cu Cu Cu Cu Cu Cu Cu Cu Cu Cu Cu Cu Cu Cu Cu Cu Cu Cu Cu Cu Cu Cu Cu Cu Cu Cu Cu Cu Cu Cu Cu Cu Cu Cu Cu Cu Cu Cu Cu Cu Cu Cu Cu Cu Cu Cu Cu Cu Cu Cu Cu Cu Cu Cu Cu Cu Cu Cu Cu Cu Cu Cu Cu Cu Cu Cu Cu Cu Cu Cu Cu Cu Cu Cu Cu Cu Cu Cu Cu Cu Cu Cu Cu Cu Cu Cu Cu Cu Cu Cu Cu Cu Cu Cu Cu Cu Cu Cu Cu Cu Cu Cu Cu Cu Cu Cu Cu Cu Cu Cu Cu Cu In", "lowest_form_A": [[3.16, 2.96, 0.66], [1.23, 4.42, 1.05], [1.23, 1.7, 1.67], [-0.83, 3.09, 1.84], [2.9, 2.94, 22.71], [2.79, 5.34, 23.58], [-1.18, 4.05, 23.87], [0.8, 2.63, 23.99], [9.36, 2.96, 0.66], [7.43, 4.42, 1.05], [7.43, 1.7, 1.67], [5.36, 3.09, 1.84], [9.1, 2.94, 22.71], [8.98, 5.34, 23.58], [5.01, 4.05, 23.87], [6.99, 2.63, 23.99], [7.29, 6.82, 0.66], [5.36, 8.28, 1.05], [5.36, 5.57, 1.67], [3.3, 6.95, 1.84], [7.03, 6.8, 22.71], [6.92, 9.2, 23.58], [2.94, 7.92, 23.87], [4.93, 6.49, 23.99], [13.49, 6.82, 0.66], [11.56, 8.28, 1.05], [11.56, 5.57, 1.67], [9.49, 6.95, 1.84], [13.23, 6.8, 22.71], [13.11, 9.2, 23.58], [9.14, 7.92, 23.87], [11.12, 6.49, 23.99], [3.3, 4.55, 2.5], [1.25, 5.94, 3.01], [1.21, 3.45, 3.42], [-0.84, 4.78, 3.95], [-0.84, 2.33, 4.38], [3.27, 3.73, 4.89], [1.21, 5.1, 5.38], [1.2, 2.61, 5.81], [-0.87, 3.98, 6.32], [3.26, 5.38, 6.83], [1.2, 6.78, 7.28], [1.19, 4.26, 7.76], [1.18, 1.77, 8.19], [-0.9, 3.14, 8.72], [3.22, 4.58, 9.26], [1.19, 5.97, 9.59], [1.17, 3.36, 10.13], [-0.92, 4.82, 10.51], [3.21, 3.73, 11.68], [1.19, 5.1, 11.77], [-1.12, 4.79, 12.87], [0.93, 3.33, 13.3], [0.87, 6.0, 13.87], [2.94, 4.61, 14.08], [-1.19, 3.14, 14.68], [0.87, 1.77, 15.23], [0.87, 4.27, 15.64], [2.93, 2.94, 16.16], [2.92, 5.39, 16.57], [-1.21, 3.98, 17.08], [0.86, 2.63, 17.58], [0.86, 5.11, 18.01], [2.92, 3.75, 18.51], [-1.21, 2.35, 19.0], [0.85, 0.96, 19.47], [0.85, 3.47, 19.96], [0.85, 5.96, 20.38], [2.91, 4.59, 20.91], [-1.2, 3.16, 21.45], [0.83, 1.76, 21.8], [0.84, 4.36, 22.33], [9.49, 4.54, 2.5], [7.44, 5.94, 3.01], [7.4, 3.45, 3.42], [5.35, 4.79, 3.96], [5.36, 2.34, 4.39], [9.47, 3.72, 4.9], [7.41, 5.1, 5.37], [7.4, 2.61, 5.82], [5.34, 3.99, 6.33], [9.46, 5.37, 6.81], [7.39, 6.77, 7.26], [7.39, 4.27, 7.76], [7.37, 1.77, 8.18], [5.32, 3.16, 8.73], [9.43, 4.58, 9.28], [7.38, 5.98, 9.61], [7.37, 3.38, 10.11], [5.29, 4.84, 10.52], [5.41, 2.45, 11.43], [9.4, 3.67, 11.68], [7.41, 5.06, 11.78], [5.09, 4.81, 12.87], [7.05, 3.31, 13.28], [7.05, 6.01, 13.86], [9.1, 4.61, 14.07], [5.0, 3.18, 14.7], [7.04, 1.77, 15.22], [7.07, 4.27, 15.63], [9.13, 2.94, 16.14], [9.13, 5.38, 16.58], [5.0, 4.01, 17.08], [7.05, 2.62, 17.57], [7.06, 5.11, 18.02], [9.12, 3.74, 18.51], [4.99, 2.35, 18.99], [7.04, 0.95, 19.46], [7.04, 3.46, 19.95], [7.05, 5.96, 20.38], [9.1, 4.58, 20.9], [4.99, 3.16, 21.44], [7.02, 1.76, 21.79], [7.04, 4.36, 22.32], [7.42, 8.41, 2.5], [5.37, 9.81, 3.01], [5.34, 7.31, 3.42], [3.29, 8.65, 3.96], [3.29, 6.2, 4.39], [7.4, 7.58, 4.89], [5.34, 8.96, 5.39], [5.33, 6.48, 5.83], [3.28, 7.84, 6.34], [7.38, 9.23, 6.8], [5.32, 10.62, 7.3], [5.32, 8.13, 7.81], [5.32, 5.66, 8.21], [3.28, 7.02, 8.77], [7.34, 8.42, 9.23], [5.3, 9.81, 9.72], [5.32, 7.32, 10.28], [3.26, 8.68, 10.57], [3.34, 6.27, 11.43], [7.36, 7.45, 11.73], [5.07, 9.79, 13.6], [3.0, 8.61, 12.87], [5.09, 7.31, 12.99], [7.1, 8.44, 14.12], [2.96, 7.02, 14.66], [4.98, 5.67, 15.17], [5.03, 8.14, 15.52], [7.07, 6.79, 16.16], [7.05, 9.24, 16.59], [2.95, 7.86, 17.05], [4.99, 6.5, 17.55], [4.99, 8.97, 17.98], [7.05, 7.61, 18.52], [2.93, 6.22, 18.99], [4.98, 4.82, 19.45], [4.98, 7.33, 19.94], [4.98, 9.82, 20.37], [7.03, 8.45, 20.91], [2.93, 7.02, 21.44], [4.96, 5.63, 21.79], [4.97, 8.22, 22.32], [13.62, 8.41, 2.51], [11.57, 9.81, 3.01], [11.53, 7.31, 3.42], [9.48, 8.64, 3.95], [9.49, 6.2, 4.38], [13.59, 7.58, 4.9], [11.53, 8.96, 5.37], [11.53, 6.47, 5.83], [9.46, 7.84, 6.31], [13.57, 9.24, 6.81], [11.52, 10.64, 7.26], [11.51, 8.12, 7.75], [11.51, 5.64, 8.22], [9.44, 7.0, 8.7], [13.53, 8.43, 9.25], [11.51, 9.84, 9.58], [11.46, 7.25, 10.14], [9.4, 8.62, 10.52], [9.57, 6.23, 11.45], [13.39, 7.64, 11.69], [11.46, 9.03, 11.76], [9.26, 8.59, 12.9], [11.24, 7.16, 13.21], [11.22, 9.86, 13.89], [13.25, 8.45, 14.08], [9.15, 7.0, 14.71], [11.21, 5.63, 15.16], [11.2, 8.12, 15.62], [13.26, 6.76, 16.05], [13.23, 9.24, 16.57], [9.13, 7.85, 17.1], [11.19, 6.48, 17.54], [11.18, 8.97, 18.02], [13.24, 7.6, 18.48], [9.12, 6.21, 19.0], [11.18, 4.82, 19.44], [11.17, 7.33, 19.94], [11.18, 9.82, 20.38], [13.23, 8.44, 20.9], [9.12, 7.02, 21.45], [11.15, 5.63, 21.79], [11.17, 8.22, 22.32], [-0.99, 2.31, 11.65]], "top_of_the_easiest_route_A": [[3.16, 2.96, 0.66], [1.23, 4.42, 1.05], [1.23, 1.7, 1.67], [-0.83, 3.09, 1.84], [2.9, 2.94, 22.71], [2.79, 5.34, 23.58], [-1.18, 4.05, 23.87], [0.8, 2.63, 23.99], [9.36, 2.96, 0.66], [7.43, 4.42, 1.05], [7.43, 1.7, 1.67], [5.36, 3.09, 1.84], [9.1, 2.94, 22.71], [8.98, 5.34, 23.58], [5.01, 4.05, 23.87], [6.99, 2.63, 23.99], [7.29, 6.82, 0.66], [5.36, 8.28, 1.05], [5.36, 5.57, 1.67], [3.3, 6.95, 1.84], [7.03, 6.8, 22.71], [6.92, 9.2, 23.58], [2.94, 7.92, 23.87], [4.93, 6.49, 23.99], [13.49, 6.82, 0.66], [11.56, 8.28, 1.05], [11.56, 5.57, 1.67], [9.49, 6.95, 1.84], [13.23, 6.8, 22.71], [13.11, 9.2, 23.58], [9.14, 7.92, 23.87], [11.12, 6.49, 23.99], [3.31, 4.54, 2.5], [1.26, 5.94, 3.0], [1.24, 3.45, 3.41], [-0.82, 4.78, 3.94], [-0.8, 2.33, 4.37], [3.31, 3.71, 4.89], [1.26, 5.09, 5.36], [1.26, 2.61, 5.81], [-0.8, 3.98, 6.31], [3.32, 5.37, 6.78], [1.26, 6.75, 7.26], [1.27, 4.26, 7.73], [1.27, 1.77, 8.17], [-0.79, 3.16, 8.7], [3.33, 4.56, 9.18], [1.29, 5.92, 9.62], [1.29, 3.37, 10.09], [-0.8, 4.82, 10.56], [-0.78, 2.38, 11.16], [3.39, 3.79, 11.56], [1.31, 4.98, 11.85], [-0.84, 4.43, 12.92], [0.91, 5.95, 13.93], [3.19, 5.17, 13.59], [-1.25, 3.11, 14.81], [0.77, 1.79, 15.33], [0.77, 4.28, 15.7], [2.84, 2.95, 16.02], [2.86, 5.39, 16.55], [-1.28, 4.01, 17.13], [0.8, 2.64, 17.61], [0.81, 5.13, 18.05], [2.88, 3.75, 18.46], [-1.26, 2.36, 19.03], [0.81, 0.96, 19.46], [0.82, 3.48, 19.96], [0.82, 5.96, 20.4], [2.88, 4.58, 20.9], [-1.22, 3.16, 21.46], [0.81, 1.77, 21.79], [0.83, 4.36, 22.33], [9.5, 4.55, 2.5], [7.46, 5.94, 3.01], [7.43, 3.45, 3.41], [5.38, 4.78, 3.95], [5.39, 2.33, 4.38], [9.51, 3.72, 4.89], [7.45, 5.09, 5.36], [7.45, 2.61, 5.81], [5.38, 3.97, 6.31], [9.52, 5.36, 6.8], [7.46, 6.76, 7.26], [7.46, 4.26, 7.74], [7.46, 1.77, 8.19], [5.4, 3.14, 8.71], [9.5, 4.54, 9.23], [7.48, 5.96, 9.6], [7.47, 3.37, 10.1], [5.43, 4.85, 10.47], [5.49, 2.41, 11.27], [9.46, 3.58, 11.66], [7.55, 5.04, 11.82], [5.35, 4.66, 12.81], [7.12, 3.03, 13.07], [7.07, 6.03, 13.86], [9.06, 4.58, 14.02], [4.8, 3.11, 14.53], [6.98, 1.75, 15.17], [6.98, 4.21, 15.51], [9.04, 2.94, 16.18], [9.04, 5.36, 16.57], [4.92, 3.98, 17.02], [6.99, 2.63, 17.55], [6.98, 5.09, 17.99], [9.05, 3.75, 18.54], [4.94, 2.36, 18.97], [7.0, 0.97, 19.48], [7.0, 3.46, 19.95], [7.01, 5.94, 20.38], [9.06, 4.59, 20.92], [4.97, 3.16, 21.43], [7.0, 1.77, 21.8], [7.02, 4.36, 22.33], [7.44, 8.41, 2.5], [5.39, 9.81, 3.0], [5.36, 7.31, 3.41], [3.32, 8.65, 3.95], [3.33, 6.2, 4.37], [7.45, 7.58, 4.89], [5.39, 8.96, 5.36], [5.39, 6.48, 5.8], [3.32, 7.84, 6.32], [7.46, 9.24, 6.79], [5.4, 10.63, 7.26], [5.39, 8.14, 7.73], [5.4, 5.65, 8.16], [3.32, 7.01, 8.7], [7.44, 8.42, 9.21], [5.39, 9.84, 9.6], [5.37, 7.29, 10.08], [3.3, 8.69, 10.52], [3.42, 6.28, 11.26], [7.29, 7.48, 11.65], [5.36, 8.99, 11.82], [3.02, 8.53, 12.86], [4.95, 7.09, 13.21], [4.95, 9.86, 13.9], [6.92, 8.43, 14.16], [2.87, 7.15, 14.82], [4.96, 5.63, 15.2], [4.93, 8.14, 15.67], [7.0, 6.78, 16.17], [6.96, 9.23, 16.66], [2.86, 7.9, 17.13], [4.92, 6.48, 17.57], [4.92, 8.99, 18.05], [6.99, 7.59, 18.53], [2.88, 6.22, 19.0], [4.93, 4.81, 19.44], [4.93, 7.33, 19.96], [4.94, 9.83, 20.4], [7.0, 8.45, 20.92], [2.91, 7.02, 21.45], [4.93, 5.62, 21.79], [4.95, 8.22, 22.33], [13.63, 8.41, 2.5], [11.59, 9.8, 3.01], [11.56, 7.31, 3.42], [9.51, 8.64, 3.95], [9.52, 6.19, 4.38], [13.64, 7.58, 4.88], [11.58, 8.95, 5.38], [11.58, 6.48, 5.82], [9.53, 7.84, 6.32], [13.64, 9.23, 6.8], [11.59, 10.61, 7.29], [11.6, 8.12, 7.81], [11.59, 5.66, 8.2], [9.55, 6.98, 8.71], [13.66, 8.43, 9.24], [11.64, 9.8, 9.72], [11.61, 7.31, 10.28], [9.55, 8.65, 10.45], [9.59, 6.2, 11.26], [13.62, 7.61, 11.7], [11.69, 9.24, 12.21], [11.24, 7.06, 13.0], [9.98, 11.08, 13.64], [13.3, 8.44, 14.02], [9.09, 7.01, 14.75], [11.1, 5.7, 15.18], [11.18, 8.21, 15.41], [13.17, 6.82, 16.17], [13.17, 9.27, 16.52], [9.07, 7.85, 17.11], [11.11, 6.52, 17.54], [11.13, 8.99, 17.93], [13.18, 7.63, 18.52], [9.06, 6.21, 18.99], [11.12, 4.84, 19.48], [11.13, 7.34, 19.93], [11.14, 9.82, 20.35], [13.2, 8.45, 20.91], [9.1, 7.02, 21.44], [11.13, 5.64, 21.8], [11.15, 8.22, 22.32], [0.92, 1.06, 12.89]]}, "notes_on_the_results": {"doubts": ["For In as an interstitial, or on a site beside an interstitial Cu atom, at the boundary: its highest hop along [-111] moves 4 atoms at once, by 8.0 Å in all, in a cell only 9.1 Å wide, so its barrier may depend on that width.", "For In as an interstitial, or on a site beside an interstitial Cu atom, at the boundary: its highest hop along [1-45] moves 4 atoms at once, by 8.0 Å in all, in a cell only 9.1 Å wide, so its barrier may depend on that width."]}, "run_times": ["search for forms and paths on the learned potential PET-MAD, 16 runs (107 to 201 atoms): 1 to 5,518 s each on 8 vCPUs (AMD EPYC, AMD EPYC 9755).", "search for forms and paths on the learned potential PET-MAD, 2 runs (199 to 201 atoms): 4,183 to 7,980 s each on 16 vCPUs (AMD EPYC 9755).", "force constants on the learned potential PET-MAD, from which DFT's optimiser starts, 10 runs (199 to 201 atoms): 80 to 426 s each on 8 vCPUs (AMD EPYC 9755).", "r²SCAN relaxations of forms, paths and saddles in the DFT code, 13 runs (199 to 201 atoms): 10 to 66 s each on one H100.", "r²SCAN single point, with a search for lower electronic states, in the DFT code, 15 runs (107 to 201 atoms): 34 to 81 s each on one H100.", "PBEsol stresses of the perfect crystal, for its lattice, in the DFT code (1 atoms): 4 s on 16 vCPUs (AMD EPYC).", "PBEsol single point, with a search for lower electronic states, in the DFT code, 8 runs (199 to 201 atoms): 31 to 37 s each on one H100.", "RPBE stresses of the perfect crystal, for its lattice, in the DFT code (1 atoms): 5 s on 16 vCPUs (AMD EPYC).", "RPBE single point, with a search for lower electronic states, in the DFT code, 7 runs (199 to 201 atoms): 33 to 36 s each on one H100.", "RPBE single point, with a search for lower electronic states, in the DFT code (200 atoms): 35 s on one H200.", "r²SCAN relaxations of forms, paths and saddles in the DFT code, 5 runs (107 to 108 atoms): 109 to 259 s each on 8 vCPUs (AMD EPYC).", "r²SCAN single point, with a search for lower electronic states, in the DFT code, 4 runs (107 to 108 atoms): 30 to 35 s each on one H200.", "PBEsol single point, with a search for lower electronic states, in the DFT code, 4 runs (107 to 108 atoms): 311 to 441 s each on 8 vCPUs (AMD EPYC).", "RPBE single point, with a search for lower electronic states, in the DFT code, 4 runs (107 to 108 atoms): 323 to 346 s each on 8 vCPUs (AMD EPYC).", "r²SCAN single point, with a search for lower electronic states, in the DFT code (108 atoms): 371 s on 16 vCPUs (AMD EPYC)."]}